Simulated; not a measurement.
{"material": "amorphous SiO₂/largely crystalline HfO₂ with an oxide layer of 75% Sc and 25% Ba", "family": "dipole layers between amorphous silica and largely crystalline hafnia", "design": {"dopant": "Ba", "codopant": "Sc", "share": 75}, "added_cations_1e14_per_cm2": {"Ba": 1.81, "Sc": 5.44}, "method": "Learned potentials made this structure. NEP89 quenched the two films, and PET-MAD relaxed them, and then, with every mass set to 25 u, melted the middle of the stack at 5000 K, held it at 3200 K for 4.5 ps, cooled it to 1400 K in 9 ps and then to 100 K, and relaxed it. r²SCAN at 500 eV (PAW, Γ point, dipole correction) then relaxed it for up to 12 steps, towards 0.12 eV/Å. Atoms tagged 0 stayed where the potentials put them, and those tagged 2 moved as one body. The undoped stacks' and crystalline oxides' values were calculated beforehand in the DFT code, with the same PAW files. A threshold shift is the vacuum step of a blank, which is the same stack with a layer of HfO₂, less this stack's.", "check_against_measurements": "This method missed its check: for six elements, differences between mean shifts were 0.32 V off, where 0.25 was allowed and predicting no change gives 0.44. That supports a large change's direction, and not its size. The other quantities are unchecked. No measured shift was compared for Ba. Measured with Sc alone, in other stacks: −0.05 V for a whole film of its oxide, with fixed charge taken out (Adachi et al., ECS Transactions 11(4), 157, 2007).", "limits": "There is no silicon channel, gate metal or fixed charge, and the layer was put at the interface by hand. The potentials have no explicit long-range electrostatics. PET-MAD's energies favour large dipoles more than r²SCAN's do, so it probably exaggerates differences between layers. The slab's free faces can set its gap. The melt's height is fixed by an assumed volume for each oxide, which the added thickness mostly repeats.", "note": "This is one small glass. Its step scatters from glass to glass by 0.6 to 1.2 V, depending on the layer, so only the mean of many is a prediction. A state's shares are as the DFT code divides it among the atoms, and another division would give other shares.", "zero_of_the_shifts": "The blank only adds HfO₂ to HfO₂, which should shift nothing, yet its vacuum step lies 0.26 ± 0.05 V from that of the stack with no layer, for an unknown cause. So the zero of these shifts is unsure by about that much, and those from the blank were mostly more negative than the measured ones.", "threshold_shift_of_all_cells_V": {"mean": -0.555, "standard_error": 0.081, "cells": 128, "mean_from_the_stack_with_no_layer": -0.291}, "r2SCAN": {"vacuum_step_hafnia_less_silica_eV": -2.042, "slab_gap_eV": 4.103, "highest_filled_state_shares": {"O": 0.95, "Si": 0.04, "Hf": 0.0, "Sc": 0.01, "Ba": 0.0}, "lowest_empty_state_shares": {"O": 0.37, "Si": 0.0, "Hf": 0.42, "Sc": 0.21, "Ba": 0.0}, "threshold_shift_V": 0.813, "largest_force_left_eV_per_angstrom": 1.143, "dopants": {"Ba": {"effective_coordination_number": 6.18, "oxygen_bond_angstrom": 2.734, "share_of_its_oxygens_on_Si": 0.46, "share_of_its_oxygens_on_Hf": 0.54}, "Sc": {"effective_coordination_number": 4.4, "oxygen_bond_angstrom": 2.045, "share_of_its_oxygens_on_Si": 0.45, "share_of_its_oxygens_on_Hf": 0.5}}, "Si_O_Si_bridges": 43, "oxygens_on_one_Si": 10, "O_O_bonds": 0}, "structure_from_the_learned_potentials": {"cell_angstrom": [10.5, 10.5, 29.0], "elements": "O Si O O Si Si O O O O O Si O Si O Si O O Si O O O O Si Si O Si O Si O Si O O O Si Si O O Si O O O Si O Si O Si Si Si O O O Si Si O O O Si O O O O O O O Si O O O O O O O O O Hf Hf O O O O O O O O Hf O O O O O O O Hf O O O O O O Hf Hf O O O O Hf O Hf Hf O O O Hf Hf O O O O Hf O O O Hf O Hf O O O Hf Hf Hf O Hf O Hf O Hf Hf Hf Hf O O Hf O Sc O O Sc O Ba O O Sc O O O Sc Sc O Sc Ba O", "tags": "1000001100100110001011011011110010101011100100010011000011100010000010102122111222221221122212122111122111111221111212211121222222222211112211111111111111111111111", "positions_angstrom": [[8.372, 9.513, 9.74], [5.124, 1.172, 6.342], [5.323, 3.706, 8.68], [8.865, 1.651, 6.045], [7.66, 2.62, 6.564], [10.136, 1.412, 7.015], [9.832, 0.369, 14.652], [4.154, 0.584, 10.28], [8.237, 4.099, 6.311], [4.528, 6.225, 8.686], [0.401, 3.909, 10.768], [8.641, 9.618, 8.172], [7.549, 8.554, 5.32], [5.531, 3.116, 13.315], [3.026, 5.741, 12.23], [0.167, 6.698, 8.706], [8.772, 8.165, 7.47], [3.753, 8.69, 9.147], [3.059, 10.102, 9.575], [9.89, 0.076, 7.893], [6.68, 5.054, 16.243], [5.383, 1.56, 12.827], [0.75, 8.021, 7.91], [9.073, 6.56, 11.393], [2.516, 9.708, 12.449], [2.434, 0.303, 8.206], [7.246, 8.828, 10.694], [8.06, 7.836, 11.658], [3.495, 4.372, 11.607], [3.277, 4.308, 10.018], [5.025, 7.752, 8.73], [9.002, 6.321, 5.501], [6.174, 1.979, 10.46], [10.246, 2.674, 8.043], [0.671, 1.147, 14.278], [6.013, 2.256, 8.877], [1.822, 0.404, 13.405], [3.163, 4.462, 7.282], [10.252, 2.671, 9.758], [5.066, 4.069, 12.049], [6.435, 9.983, 11.472], [3.552, 1.296, 5.962], [1.809, 5.321, 6.98], [4.112, 10.045, 12.575], [9.44, 5.14, 6.53], [1.423, 5.681, 8.533], [2.34, 0.419, 6.596], [1.082, 2.76, 11.763], [8.935, 7.883, 5.861], [7.305, 10.165, 7.447], [2.091, 9.732, 10.858], [0.408, 2.534, 13.316], [4.047, 4.688, 8.674], [1.264, 8.144, 6.36], [5.156, 1.198, 7.98], [0.493, 4.634, 6.26], [6.205, 7.955, 9.804], [5.17, 0.503, 11.567], [8.817, 2.463, 10.398], [9.471, 5.82, 8.007], [0.996, 1.225, 6.19], [10.416, 8.448, 5.457], [8.156, 5.289, 11.006], [2.024, 6.709, 6.114], [6.22, 2.295, 5.852], [6.49, 9.203, 6.399], [7.465, 2.416, 8.168], [5.609, 8.139, 7.254], [10.158, 7.012, 10.193], [2.268, 9.375, 6.073], [0.788, 1.619, 10.599], [5.518, 10.246, 5.664], [4.396, 5.034, 23.63], [5.478, 5.077, 20.008], [6.88, 10.282, 21.862], [8.355, 3.283, 23.249], [9.272, 6.711, 19.626], [5.378, 10.258, 17.878], [7.944, 6.677, 18.028], [1.63, 3.279, 21.863], [4.398, 8.531, 23.627], [6.877, 3.284, 21.867], [9.603, 3.291, 21.662], [4.398, 1.532, 23.627], [2.996, 4.965, 19.616], [5.765, 5.034, 22.157], [4.356, 10.285, 21.67], [6.847, 1.729, 16.15], [10.457, 10.481, 17.872], [1.63, 6.779, 21.866], [1.956, 1.527, 23.677], [9.65, 1.535, 23.615], [8.178, 1.564, 19.738], [0.517, 5.03, 22.149], [2.932, 8.594, 19.677], [7.21, 8.534, 23.678], [1.955, 5.027, 23.679], [0.272, 1.458, 19.934], [5.462, 8.576, 19.93], [2.938, 1.769, 19.156], [1.305, 1.502, 17.979], [0.52, 8.529, 22.146], [4.352, 6.785, 21.671], [5.377, 3.309, 18.048], [10.463, 6.464, 17.992], [2.538, 6.862, 17.906], [6.738, 1.583, 18.129], [2.272, 4.091, 16.854], [6.802, 8.517, 18.144], [0.52, 1.529, 22.146], [7.211, 1.532, 23.677], [5.409, 1.493, 19.971], [7.935, 10.331, 17.936], [9.279, 10.343, 19.575], [4.207, 3.291, 19.625], [1.956, 8.531, 23.677], [2.116, 8.368, 13.196], [6.879, 6.782, 21.867], [1.633, 10.28, 21.86], [1.452, 5.087, 18.343], [8.181, 8.531, 19.681], [7.79, 8.378, 16.226], [9.649, 5.035, 23.623], [9.328, 3.276, 19.556], [9.65, 8.531, 23.618], [8.356, 6.781, 23.25], [4.35, 3.288, 21.672], [9.603, 6.784, 21.661], [7.208, 5.032, 23.68], [3.101, 3.278, 23.256], [8.357, 10.281, 23.247], [5.768, 1.532, 22.155], [9.606, 10.283, 21.661], [3.103, 10.279, 23.253], [0.225, 8.534, 19.829], [6.703, 5.007, 18.288], [1.607, 5.553, 14.688], [4.061, 6.889, 19.51], [3.102, 6.779, 23.256], [5.768, 8.533, 22.155], [4.059, 10.279, 19.408], [8.183, 4.983, 19.831], [0.229, 5.014, 20.066], [1.334, 8.532, 18.093], [1.288, 1.764, 15.71], [7.509, 3.516, 11.32], [7.136, 3.428, 13.451], [0.022, 8.354, 16.418], [0.818, 3.968, 15.36], [2.517, 10.202, 17.759], [4.402, 0.751, 15.23], [5.376, 6.844, 17.977], [9.972, 6.351, 12.703], [9.179, 9.848, 16.229], [2.612, 3.093, 12.158], [7.966, 3.331, 17.925], [4.688, 3.284, 14.648], [1.403, 6.568, 13.013], [9.161, 6.726, 16.335], [0.243, 3.277, 18.084], [7.675, 3.554, 15.582], [4.08, 5.597, 15.611], [9.47, 4.691, 15.711]]}, "structure_after_r2SCAN": {"cell_angstrom": [10.5, 10.5, 29.0], "elements": "O Si O O Si Si O O O O O Si O Si O Si O O Si O O O O Si Si O Si O Si O Si O O O Si Si O O Si O O O Si O Si O Si Si Si O O O Si Si O O O Si O O O O O O O Si O O O O O O O O O Hf Hf O O O O O O O O Hf O O O O O O O Hf O O O O O O Hf Hf O O O O Hf O Hf Hf O O O Hf Hf O O O O Hf O O O Hf O Hf O O O Hf Hf Hf O Hf O Hf O Hf Hf Hf Hf O O Hf O Sc O O Sc O Ba O O Sc O O O Sc Sc O Sc Ba O", "tags": "1000001100100110001011011011110010101011100100010011000011100010000010102122111222221221122212122111122111111221111212211121222222222211112211111111111111111111111", "positions_angstrom": [[8.35, 9.489, 9.744], [5.124, 1.172, 6.342], [5.323, 3.706, 8.68], [8.865, 1.651, 6.045], [7.66, 2.62, 6.564], [10.136, 1.412, 7.015], [9.641, 0.146, 14.028], [4.088, 0.432, 10.344], [8.237, 4.099, 6.311], [4.528, 6.225, 8.686], [0.34, 3.803, 10.703], [8.641, 9.618, 8.172], [7.549, 8.554, 5.32], [5.423, 2.814, 12.977], [2.841, 5.562, 12.474], [0.167, 6.698, 8.706], [8.772, 8.165, 7.47], [3.753, 8.69, 9.147], [2.98, 10.039, 9.539], [9.89, 0.076, 7.893], [6.517, 4.844, 15.663], [5.053, 1.266, 12.641], [0.75, 8.021, 7.91], [9.061, 6.464, 11.377], [2.278, 9.396, 12.281], [2.434, 0.303, 8.206], [7.254, 8.749, 10.682], [8.065, 7.748, 11.634], [3.418, 4.34, 11.604], [3.212, 4.412, 10.018], [5.025, 7.752, 8.73], [9.002, 6.321, 5.501], [6.262, 2.108, 10.428], [10.246, 2.674, 8.043], [0.507, 0.904, 13.848], [6.013, 2.256, 8.877], [1.74, 0.252, 13.05], [3.163, 4.462, 7.282], [10.309, 2.532, 9.684], [4.965, 4.014, 11.96], [6.354, 9.819, 11.511], [3.552, 1.296, 5.962], [1.809, 5.321, 6.98], [3.905, 9.494, 12.518], [9.44, 5.14, 6.53], [1.423, 5.681, 8.533], [2.34, 0.419, 6.596], [1.11, 2.663, 11.618], [8.935, 7.883, 5.861], [7.305, 10.165, 7.447], [1.937, 9.517, 10.695], [0.311, 2.385, 13.061], [4.047, 4.688, 8.674], [1.264, 8.144, 6.36], [5.156, 1.198, 7.98], [0.493, 4.634, 6.26], [6.211, 7.898, 9.794], [4.916, -0.004, 11.655], [8.964, 2.072, 10.353], [9.471, 5.82, 8.007], [0.996, 1.225, 6.19], [10.416, 8.448, 5.457], [8.217, 5.194, 10.915], [2.024, 6.709, 6.114], [6.22, 2.295, 5.852], [6.49, 9.203, 6.399], [7.465, 2.416, 8.168], [5.609, 8.139, 7.254], [10.187, 6.94, 10.231], [2.268, 9.375, 6.073], [0.998, 1.574, 10.395], [5.518, 10.246, 5.664], [4.241, 4.798, 22.932], [5.299, 4.839, 19.325], [6.726, 10.046, 21.165], [8.201, 3.047, 22.552], [9.149, 6.475, 18.927], [5.259, 9.984, 17.272], [7.816, 6.406, 17.373], [1.476, 3.043, 21.166], [4.244, 8.295, 22.929], [6.723, 3.048, 21.169], [9.448, 3.055, 20.964], [4.244, 1.296, 22.929], [2.816, 4.812, 19.08], [5.611, 4.798, 21.459], [4.201, 10.049, 20.972], [6.684, 1.374, 15.602], [10.379, 10.23, 17.229], [1.476, 6.543, 21.168], [1.801, 1.291, 22.979], [9.496, 1.299, 22.918], [8.062, 1.298, 19.095], [0.362, 4.794, 21.451], [2.768, 8.348, 18.999], [7.055, 8.298, 22.98], [1.8, 4.791, 22.981], [0.12, 1.318, 19.245], [5.323, 8.31, 19.293], [2.795, 1.353, 18.801], [1.27, 1.345, 17.454], [0.366, 8.293, 21.449], [4.197, 6.549, 20.974], [5.22, 3.04, 17.408], [10.344, 6.226, 17.32], [2.44, 6.593, 17.254], [6.589, 1.293, 17.575], [2.402, 3.182, 16.903], [6.69, 8.252, 17.458], [0.366, 1.293, 21.448], [7.056, 1.296, 22.979], [5.281, 1.265, 19.306], [7.824, 10.065, 17.281], [9.162, 10.078, 18.878], [3.929, 3.068, 18.869], [1.801, 8.295, 22.98], [1.718, 8.188, 13.12], [6.725, 6.546, 21.17], [1.478, 10.044, 21.163], [1.376, 4.859, 17.706], [8.054, 8.278, 19.002], [7.697, 8.09, 15.585], [9.494, 4.799, 22.925], [9.161, 3.037, 18.868], [9.496, 8.295, 22.92], [8.202, 6.545, 22.553], [4.196, 3.052, 20.974], [9.449, 6.548, 20.964], [7.054, 4.796, 22.982], [2.946, 3.042, 22.558], [8.202, 10.045, 22.55], [5.613, 1.296, 21.458], [9.452, 10.047, 20.964], [2.948, 10.043, 22.556], [0.092, 8.295, 19.146], [6.562, 4.776, 17.692], [1.303, 5.22, 15.025], [3.929, 6.663, 18.859], [2.948, 6.543, 22.558], [5.614, 8.297, 21.457], [3.924, 10.02, 18.799], [8.057, 4.743, 19.203], [0.128, 4.749, 19.343], [1.218, 8.327, 17.423], [1.086, 1.427, 15.299], [7.72, 3.311, 11.143], [7.042, 2.993, 13.074], [-0.07, 8.087, 15.717], [0.427, 3.483, 15.221], [2.411, 10.006, 17.115], [4.082, 0.681, 15.06], [5.253, 6.615, 17.323], [9.806, 6.249, 12.828], [9.062, 9.566, 15.589], [2.582, 3.017, 12.109], [7.757, 3.071, 17.32], [4.696, 3.032, 14.377], [1.222, 6.322, 13.314], [9.078, 6.425, 15.597], [-0.059, 3.088, 17.258], [7.428, 3.219, 15.119], [4.087, 5.327, 15.13], [9.177, 4.33, 15.104]]}, "run_times": ["melt and quench of 2 cells with the learned potential PET-MAD, 64 runs (163 atoms): 2,089 to 5,390 s each on 4 vCPUs (AMD EPYC, Intel Xeon).", "r²SCAN relaxation, 128 runs (163 atoms): 116 to 1,160 s each on 16 vCPUs (AMD EPYC, Intel Xeon).", "HSE06 single point, 4 runs (163 atoms): 442 to 1,558 s each on 16 vCPUs (AMD EPYC, Intel Xeon)."]}